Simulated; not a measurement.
{"material": "amorphous Zr₅₀Hf₂₈Nb₂₂ oxide", "family": "amorphous high-κ oxides", "design": {"base": "Zr", "second": "Hf", "second_percent": 28, "third": "Nb", "third_percent": 22, "fourth": null, "fourth_percent": 0, "nitrogen": 0}, "nominal_atomic_percent": {"Hf": 9.0, "Nb": 7.07, "O": 67.85, "Zr": 16.08}, "method": "The learned potential PET-MAD-S 1.6 cooled 6 melts of about 100 atoms (starting temperature 4100 to 4400 K) at 91 to 97 K/ps, with its pressure corrected to DFT's, to 45% of their starting temperature, and then to 300 K in a few ps. r²SCAN+rVV10 then relaxed each glass's atoms and volume at 0 K. Springs kept the hot anions from pairing. So fast a quench leaves more disorder than a real glass has, and the composition may really crystallise or unmix. VASP then calculated the cells in r²SCAN+rVV10 at one k-point, without spin. A cell counts as relaxed if no force is over 0.15 eV/Å. A learned potential proposes how the ions follow a strain or a field, and directions in which it slides are pinned. That can leave one cell's modulus a fifth too high. The moduli are Voigt's averages, an upper bound. Neighbours are counted within 1.32 times the cation's usual distance to its three nearest anions, and their means are over the cations. The mean bond length averages each kind of bond's median. The formation energy is from the elements' crystals and molecules, whose runs had their own cutoff and k-meshes, with no correction. The electrons' responses are plain r²SCAN's. The spectrum is of independent electrons on a finer mesh, with the empty bands raised by HSE06's shift. Tauc's line is fitted where α is 30,000 to 200,000 per cm, and no gap is given where it ends well below the cells' lowest transitions. The index is at 633 nm, from ε∞ in a finite field, with that spectrum's dispersion.", "check_against_measurements": {"summary": "Against measurements on dense films and bulk glasses of oxides and oxynitrides, this method's mean error, and its root-mean-square error in a change, were: density 1% low and 5% (45 cases); Young's modulus 18% low and 21% (29 cases); index 1% high and 3% (34 cases); dielectric constant κ 3% low and 37% (76 cases); Tauc gap 13% low and 23% (31 cases, and 1 with no value). Over amorphous materials of all sorts, they were 1% high and 2% for 50 bond lengths, and 1% high and 13% for 53 coordination numbers. No formation energy or thermal conductivity was compared.", "properties": {"density": {"bar": "met", "least_change_taken_as_resolved": "12%"}, "Young's modulus": {"bar": "missed, with an error in a change of 21% (23% among films), against a bar of 11% and 64% for predicting no change", "least_change_taken_as_resolved": "26%"}, "refractive index": {"bar": "missed, with an error in a change of 4.1% among films, against a bar of 3.5% and 19% for predicting no change", "least_change_taken_as_resolved": "7%"}, "dielectric constant κ": {"bar": "missed, with an error in a change of 37% (45% among films), against a bar of 15% and 90% for predicting no change", "least_change_taken_as_resolved": "57%"}, "Tauc gap": {"bar": "missed, with an error in a change of 23%, against a bar of 9% and 39% for predicting no change", "least_change_taken_as_resolved": "26%"}, "mean bond length": {"bar": "missed, with an error in a change of 2.7% among films, against a bar of 2% and 22% for predicting no change", "least_change_taken_as_resolved": "4%"}, "mean coordination number": {"bar": "missed, with an error in a change of 13% (15% among films), against a bar of 10% and 69% for predicting no change", "least_change_taken_as_resolved": "17%"}}}, "known_limit": "In the comparison with measurements, five of nine films with much La or Zr had a calculated κ of 1.6 to 1.8 times the measured one, though two of LaLuO₃ had a third too little. So a rise in κ that comes from adding either may not be real.", "density_g_per_cm3": {"mean": 6.374, "standard_error": 0.1, "cells": 6}, "youngs_modulus_gpa": {"mean": 122.338, "standard_error": 8.626, "cells": 6}, "refractive_index": {"mean": 2.188, "standard_error": 0.023, "cells": 4}, "static_dielectric_constant": {"mean": 23.425, "standard_error": 1.127, "cells": 4}, "tauc_gap_ev": {"mean": 4.464, "standard_error": 0.051, "cells": 4}, "mean_coordination": {"mean": 6.37, "standard_error": 0.082, "cells": 6}, "mean_bond_length_angstrom": {"mean": 2.096, "standard_error": 0.003, "cells": 6}, "formation_energy_ev_per_atom": {"mean": -3.478, "standard_error": 0.014, "cells": 6}, "reuss_lower_bound_on_youngs_modulus_gpa": 99.843, "neighbours": {"Hf": {"O": {"number": 6.5, "median_distance_angstrom": 2.104}}, "Nb": {"O": {"number": 5.952, "median_distance_angstrom": 1.993}}, "O": {"Hf": {"number": 0.867, "median_distance_angstrom": 2.104}, "Nb": {"number": 0.617, "median_distance_angstrom": 1.993}, "Zr": {"number": 1.536, "median_distance_angstrom": 2.133}}, "Zr": {"O": {"number": 6.479, "median_distance_angstrom": 2.133}}}, "spectrum": {"note": "Near and below the gap it includes the defect states that so fast a quench leaves.", "photon_energy_ev": [3.5, 4.0, 4.5, 5.0, 5.5, 6.0, 6.5, 7.0, 7.5], "epsilon_2": [0.0, 0.0, 0.053, 0.514, 1.671, 2.82, 3.945, 5.01, 5.428]}, "notes_on_the_results": {"remarks": ["HSE06's highest filled and lowest empty levels at Γ, which may be a defect's, lie 4.17, 4.54, 4.18, 4.27 eV apart in the cells. It puts the six levels on each side of the gap 1.10 eV further apart, on average, than r²SCAN does.", "Tauc's line is fitted to the cells' mean r²SCAN spectrum of independent electrons, raised by that much, where α is 30,000 to 200,000 cm⁻¹. α first reaches 10,000 cm⁻¹ at 4.65 eV and 100,000 cm⁻¹ at 5.25 eV.", "The cells' own indices are 2.213, 2.165, 2.136, 2.238, and those cells' mean density is 6.384 g/cm³."]}, "run_times": ["melt and quench on the learned potential PET-MAD-S 1.6 (with VASP's single points, to correct its pressure), 6 runs (96 to 103 atoms): 4,986 to 11,513 s each on 4 vCPUs (AMD EPYC, Intel Xeon).", "r²SCAN+rVV10 relaxation in VASP, 6 runs (96 to 103 atoms): 248 to 915 s each on 16 vCPUs (AMD EPYC, Intel Xeon).", "r²SCAN response to a field in VASP, 4 runs (96 to 103 atoms): 1,126 to 2,189 s each on 16 vCPUs (AMD EPYC, Intel Xeon).", "r²SCAN+rVV10 force constants in VASP, 4 runs (96 to 103 atoms): 561 to 898 s each on 16 vCPUs (AMD EPYC).", "r²SCAN+rVV10 elastic constants in VASP, 6 runs (96 to 103 atoms): 604 to 1,525 s each on 16 vCPUs (AMD EPYC, Intel Xeon).", "HSE06 levels in VASP, 4 runs (96 to 103 atoms): 189 to 331 s each on 16 vCPUs (AMD EPYC, Intel Xeon).", "r²SCAN optical spectrum in VASP, 4 runs (96 to 103 atoms): 562 to 1,008 s each on 16 vCPUs (AMD EPYC, Intel Xeon).", "r²SCAN response to a field in VASP (again, by damped steps, as the Born charges had missed their sum rule) (103 atoms): 4,741 s on 16 vCPUs (AMD EPYC)."]}